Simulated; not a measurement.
{"formula": "Ba8In8O19", "space_group": "Cm", "property": "point defect", "of": {"defect": "C on O's site", "site": ["O", "4b", 0.2832, 0.39, 0.2181]}, "method": {"name": "HSE06 supercell at one k-point, with the atoms held where r²SCAN left them after a search in PBEsol, and corrected for its size", "program": "VASP 6.6.1, with our DFT code for the band gap and the permittivities, and pydefect 0.10.1 for the correction"}, "notes": ["Each charge's spin was chosen at a k-point that splits degenerate levels, and in PBEsol unless another came close there, so a higher one may be the true one. Only the nearest neighbours are listed, so longer bonds may be left out.", "The remaining notes are on the crystal's structure and ground state.", "The gap of an oxide of Zn, Cd, In or tetravalent Sn in r²SCAN is often half the real one."], "caution": "Some of these results are doubtful; see the notes after them.", "values": {"host_band_gap_eV": 2.51, "stable_charges": [4, 3, 2, 1, 0, -2], "transition_levels": [{"charges": "+4/+3", "above_valence_band_eV": 0.32, "below_conduction_band_eV": 2.19}, {"charges": "+3/+2", "above_valence_band_eV": 1.02, "below_conduction_band_eV": 1.49}, {"charges": "+2/+1", "above_valence_band_eV": 1.67, "below_conduction_band_eV": 0.84}, {"charges": "+1/0", "above_valence_band_eV": 1.98, "below_conduction_band_eV": 0.53}, {"charges": "0/-2", "above_valence_band_eV": 2.11, "below_conduction_band_eV": 0.4}]}, "structure": {"cell": {"a": 8.632, "b": 16.593, "c": 8.498, "beta": 91.66}, "sites": [["Ba", "4b", 0, 0.1372, 0], ["Ba", "4b", -0.0008, 0.36, 0.5024], ["Ba", "4b", 0.0183, 0.3614, 0.9884], ["Ba", "4b", 0.0235, 0.1454, 0.4871], ["In", "2a", 0.2398, 0, 0.7801], ["In", "2a", 0.3007, 0, 0.2261], ["In", "2a", 0.7503, 0, 0.3308], ["In", "2a", 0.8013, 0, 0.6852], ["In", "4b", 0.2585, 0.2526, 0.2419], ["In", "4b", 0.2576, 0.2527, 0.7441], ["O", "2a", 0.0053, 0, 0.8278], ["O", "2a", 0.365, 0, 0.9926], ["O", "2a", 0.5077, 0, 0.3554], ["O", "4b", 0.0074, 0.2412, 0.7469], ["O", "4b", 0.008, 0.2595, 0.2471], ["O", "4b", 0.2162, 0.1133, 0.2605], ["O", "4b", 0.2198, 0.3883, 0.7602], ["O", "4b", 0.2604, 0.2583, 0.4926], ["O", "4b", 0.2619, 0.243, 0.9933], ["O", "4b", 0.275, 0.1144, 0.702], ["O", "4b", 0.2832, 0.39, 0.2181]], "relaxed_in": "r²SCAN", "starting_structure": "a calculated one from the Materials Project"}, "ground_state": {"method": "r²SCAN", "program": "our DFT code", "energy_above_hull_meV_per_atom": 15, "magnetic_order": "none"}, "notes_on_the_results": {"notes": ["Charges from +4 to −2 were calculated, in a supercell of 105 atoms whose images lie 12.3 Å apart. There, at one mean-value k-point, away from Γ, VASP relaxed 29 defect structures with PBEsol, and then, with r²SCAN, the best at each charge that the defect held. A relaxation stops, often at its first step in the second functional, once it is predicted to gain under 4 meV more in the first or 8 meV in the second, and that gain is counted. One that runs out of steps may have up to 50 meV left. The size correction (after Kumagai and Oba) uses a static permittivity of 13.6 to 19.7 by axis. Of three sites it is on the one that is lowest at a charge of −2, by 0.14 and 0.95 eV in PBEsol. Its other charges were started only there, and on another site its levels may differ. Of the eleven sites that O has, only three were calculated.", "VASP then ran HSE06 on seven of the defect's structures and on the perfect cell, with the atoms held. Those are the states that were stable in r²SCAN or might become so, and the hybrid hasn't tested any other charge. The valence-band top is the perfect cell's highest level, moved by r²SCAN's step from its k-point to the true top, and the gap of 2.5 eV is HSE06's by our DFT code.", "As the Fermi level rises through the gap, the defect's charge goes from +4 to +3, then +2, then +1, then 0, then −2. (+4/+3) lies 0.32 eV above the valence-band top and 2.19 eV below the conduction-band bottom. (+3/+2) lies 1.02 eV above the valence-band top and 1.49 eV below the conduction-band bottom. (+2/+1) lies 1.67 eV above the valence-band top and 0.84 eV below the conduction-band bottom. (+1/0) lies 1.98 eV above the valence-band top and 0.53 eV below the conduction-band bottom. (0/−2) lies 2.11 eV above the valence-band top and 0.40 eV below the conduction-band bottom. It takes more than one electron at once (negative U), and there the charge −1 lies 0.18 eV higher.", "Counting from the valence-band top, the study from r²SCAN's energies, in the same gap, has (+4/+3) at 0.37 eV; (+3/+2) at 0.99 eV; (+2/+1) at 1.59 eV; (+1/0) at 1.95 eV; (0/−2) at 2.08 eV.", "At a charge of −2, it has 2 In at 2.04 to 2.23 Å, where O had 2 In at 2.08 to 2.30 Å. At a charge of 0, with two unpaired electrons and 57% of the atoms' spin on one C and one O, it has 1 O at 1.30 Å and 1 In at 2.22 Å, where O had 2 In at 2.08 to 2.30 Å (of which 1 In is now 2.57 Å away), and lies 0.4 Å off the site, and one O atom has moved 3.4 Å off its site. At a charge of +1, with one unpaired electron and 68% of the atoms' spin on one C and one O, it has 1 O at 1.26 Å and 1 In at 2.27 Å, where O had 2 In at 2.08 to 2.30 Å (of which 1 In is now 2.62 Å away), and lies 0.4 Å off the site, and one O atom has moved 3.4 Å off its site. At a charge of +2, it has 1 O at 1.24 Å, where O had 2 In at 2.08 to 2.30 Å (of which 2 In are now 2.32 to 2.52 Å away), and lies 0.3 Å off the site, and one O atom has moved 3.3 Å off its site. At a charge of +3, with one unpaired electron and 56% of the atoms' spin on one O and one C, it has 1 O at 1.22 Å, where O had 2 In at 2.08 to 2.30 Å (of which 2 In are now 2.40 to 2.62 Å away), and one O atom has moved 3.3 Å off its site.", "At a charge of +3, HSE06 leaves a force of 1.5 eV/Å, net of any in the perfect cell, on an atom, so that state might gain up to some tenths of an eV by relaxing.", "In r²SCAN another spin lay about as low at a charge of 0. The hybrid wasn't run with that spin, so such a charge may be more stable than it seems here.", "In the study in r²SCAN, the last hole at a charge of +4 is bound hardly more deeply, if at all, than one that traps itself in the perfect crystal, which gains 0.62 eV with its self-interaction avoided. So it may belong or pass to the host, and that charge may not be stable. HSE06 often makes so wide a gap too narrow, by a few tenths of an eV or, in the widest, by over 2 eV, so levels may lie further from one edge or both than is given, and one just inside the true gap may be missed."], "on_the_method": {"known_error": "Only two deep acceptors' levels were checked, which were 0.06 and 0.13 eV deeper than measured."}}, "run_times": {"this_property": ["Our DFT code, r²SCAN single point (35 atoms, 16 k-points): 36 s on 4 vCPUs (AMD EPYC).", "Our DFT code, HSE06 single point with band energies (35 atoms, 3×3×3 k-mesh, bands at 3 k-points): 5.3 min on 32 vCPUs (AMD EPYC).", "Our DFT code, r²SCAN single point with band energies (35 atoms, 32 k-points, bands at 4 k-points): 23 s on 16 vCPUs (AMD EPYC).", "Our DFT code, r²SCAN DFPT Γ-point phonons, permittivity and Born charges with their ground state (35 atoms, 32 k-points, further k-points of its own for the field's response): 4.5 min on 16 vCPUs (AMD EPYC).", "pydefect, finite-size charge corrections, 36 runs: 2 to 3 s each on 4 vCPUs (AMD EPYC), summing to 87 s.", "Its runs, timed or not, include those on the perfect crystal, and the semilocal search for the defect's structures."]}}